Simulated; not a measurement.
{"step": "cyclo[CH2CH2CH2CH2CH]* → cyclo[CH2CH2CH2CHCH]* + H*", "face": "HfN(100)", "about": "Part of a network of reactions for the thermal atomic layer deposition of HfN on itself. The slab was cut from the crystal at rev-vdW-DF2's lattice (a = 4.529 Å), and is 6.9 Å thick, with its lowest 50% of atoms held and Hf and N outermost. In rev-vdW-DF2 it had the lowest surface energy of 6 endings with the film's own formula, of 6 low-index faces that aren't polar, each in its smallest cell. In rev-vdW-DF2's tests of this slab with Cl, CO and an adatom, a finer k-mesh than the energies' moved an energy of adsorption by up to 0.02 eV (1.1%), a wider cell (where the site was the same) by 0.01 eV (0.6%), and more held layers by 0.07 eV (3.0%), where the percentages are of those energies' mean size. Its low work function can bring the program's warning of density in the vacuum, but 7.5 Å more vacuum moved the energies of NH₃, NH₂ and Br by at most 0.001 eV (0.1% of their binding). Vibrations are taken on a rigid slab, so by the reduced mass the stretch of a bond to one of its N, other than H's, can be a quarter or more too low.", "method": "Plane-wave PAW DFT in our DFT code. rev-vdW-DF2 made the structures and vibrations, from starts that learned potentials proposed, and r²SCAN+rVV10, optB88-vdW and RPBE are single points on those structures. optB88-vdW is close kin to rev-vdW-DF2, so their agreement shows little, and RPBE has no dispersion, so it binds large fragments too weakly. A star marks what is adsorbed. Each fragment is alone in its cell on a clean face, where a film that grows is crowded and rough. Energies are electronic, with no zero-point energy unless they say so. The slab is Hf40N40, with its lowest 40 atoms held, in a cell of 1.03 nm² by 25 Å, with a dipole correction. Its k-mesh is 2×2 shifted for structures and 3×3 for energies, which are extrapolated from a Gaussian smearing of 0.2 eV. Each energy had a search for lower electronic states. rev-vdW-DF2's also tested for a magnet, and the other methods have spin only where it found one. Wavenumbers are with the slab held still, so by the reduced mass the stretch of a bond to one of its atoms is too low, by up to about half where that atom is much the lighter. Reactants and products are each at their lowest found, and apart, from runs that aren't among those timed here. Atoms count as bonded within 1.22 times the sum of their covalent radii plus 0.1 Å, and hollows of different stacking aren't told apart.", "search": "The learned potential PET-MAD began 18 scans and 40 guesses with the bonds half made, and refined the lowest, which it also tried at 24 other places. Another learned potential climbed from 32 copies of the lowest tops. DFT tried 3 of the lowest paths, and a lower one may exist. Moves between sites and conformers are taken to be faster than the step. One calculator jumped between all these structures, which is the likely cause of any warning on its trajectory's energy.", "known_errors": ["Against 15 barriers of small molecules on Ru, Rh, Ir and NiAl, derived from measurements (three are those of functionals that match molecular beams, one of them RPBE), the mean absolute error was 0.41 eV (46% of the mean size) in rev-vdW-DF2, 0.50 (55%) in r²SCAN+rVV10, 0.35 (39%) in optB88-vdW and 0.16 (18%) in RPBE. On average rev-vdW-DF2 put the 7 from the gas 0.56 eV (77%) too low, the 5 splittings on the surface 0.29 eV (31%) too low and the 3 recombinations 0.28 eV (22%) too high. In rev-vdW-DF2, 29 differences between them of over 0.2 eV (0.87 on average) were 58% off, and 86% had the right sign. So rev-vdW-DF2 missed our pass mark (0.2 eV and 25%, with differences under 50% off and 85% right in sign). RPBE met it. Trends between faces are barely tested. No measured case had a halogen, a precursor or a large ligand, or was on Mo or a silicide.", "A random 162 steps were searched again on PET-MAD alone, about three times as hard and from another seed. In rev-vdW-DF2 its top was over 0.1 eV lower (about 14% of a typical barrier) in 24, and that much higher in 11. Only 10 of the lower ones were converged saddles that lead to the products, and those were at most 0.5 eV lower.", "As a test of the program alone, VASP made r²SCAN+rVV10 single points on the same structures for 1099 steps of smaller fragments without spin. Its barriers differed from our DFT code's by a mean 0.004 eV (0.6% of their mean size), and by at most 0.03."], "outcome": "The top is a saddle that was converged on DFT's forces, with a negative curvature along its mode. DFT relaxations from its two sides gave the structures before and after it. Those could stop at 0.05 eV/Å, so either may be a shelf and no true minimum.", "top_above_the_reactants_eV": {"rev-vdW-DF2": 0.98, "r²SCAN+rVV10": 1.07, "optB88-vdW": 0.97, "RPBE": 1.1, "range": "0.13 eV, 13% of their mean size (0.10 eV without RPBE)"}, "reaction_energy_eV": {"rev-vdW-DF2": 0.19, "r²SCAN+rVV10": -0.11, "optB88-vdW": 0.05, "RPBE": 0.28, "range": "0.39 eV, 248% of their mean size (0.30 eV without RPBE)", "signs": "differ"}, "rates": {"about": "By transition-state theory, at kT/h over the highest in free energy of the top and the two sides, with no tunnelling, diffusion or count of equivalent paths. Where two fragments meet, a constant is per site, and is to be multiplied by both coverages. The adsorbate's atoms vibrate harmonically on a rigid slab, with imaginary modes and those under 50 cm⁻¹ raised to that, which understates the entropy of what is loosely bound.", "°C": [200, 300, 400], "forward": {"rev-vdW-DF2_zero_point_change_to_the_top_eV": -0.14, "rev-vdW-DF2_prefactor_over_the_top_at_300_°C_per_s": "5.3e+12", "log10_rate_constant_per_s": {"rev-vdW-DF2": [3.7, 5.4, 6.5], "r²SCAN+rVV10": [2.7, 4.6, 5.8], "optB88-vdW": [3.8, 5.4, 6.6], "RPBE": [2.4, 4.3, 5.6], "range": [1.4, 1.1, 1.0], "range_without_RPBE": [1.1, 0.8, 0.8]}}, "backward": {"rev-vdW-DF2_zero_point_change_to_the_top_eV": 0.06, "rev-vdW-DF2_prefactor_over_the_top_at_300_°C_per_s": "2.5e+13", "log10_rate_constant_per_s": {"rev-vdW-DF2": [4.3, 5.9, 7.1], "r²SCAN+rVV10": [0.1, 2.4, 4.1], "optB88-vdW": [2.8, 4.7, 6.0], "RPBE": [3.9, 5.6, 6.8], "range": [4.2, 3.5, 3.0], "range_without_RPBE": [4.2, 3.5, 3.0]}}}, "in_rev-vdW-DF2": {"apart": {"cyclo[CH2CH2CH2CH2CH]*": "C to 1 Hf", "cyclo[CH2CH2CH2CHCH]*": "C to 1 Hf (×2)", "H*": "H to 1 Hf"}, "along_the_path": {"before": {"eV_against_the_top_on_the_structures_mesh": -0.97, "parting_C3–H4_Å": 1.13, "bonded": "C to 1 Hf"}, "top": {"eV_against_the_top_on_the_structures_mesh": 0.0, "parting_C3–H4_Å": 1.83, "bonded": "C to 1 Hf; H to 1 Hf"}, "after": {"eV_against_the_top_on_the_structures_mesh": -0.6, "parting_C3–H4_Å": 3.0, "bonded": "C to 1 Hf (×2); H to 1 Hf"}}, "at_the_top": {"bonds_to_the_slab_Å": {"C1–Hf(s)": [2.58], "H4–Hf(s)": [1.96]}, "own_bonds_Å": {"C1–C3": 1.39, "C3–C6": 1.51, "C6–C9": 1.53, "C1–C12": 1.52, "C9–C12": 1.54}, "bader_charge_e": -0.65, "bader_charges_e": {"C1": -0.24, "C3": 0.0, "C6": 0.05, "C9": 0.04, "C12": 0.05}, "work_function_eV": {"clean": 2.87, "with_it": 2.78}, "d_band_centre_of_the_bonded_atoms_when_clean_eV": 1.44, "largest_move_of_a_slab_atom_Å": 0.14, "wavenumbers_cm-1": "549i 55 69 103 122 188 220 284 420 557 611 699 788 818 849 888 907 929 957 999 1006 1061 1076 1150 1185 1235 1258 1270 1306 1374 1413 1420 1443 1493 2790 2883 2889 2909 2962 3000 3003 3094", "structure_Å": "C1 0.00 0.00 2.51; H2 -1.02 0.40 2.36; C3 0.99 0.84 3.01; H4 2.43 1.19 1.93; H5 0.87 1.92 3.06; C6 1.87 0.09 3.98; H7 1.43 0.23 5.00; H8 2.91 0.42 4.01; C9 1.68 -1.37 3.54; H10 1.89 -2.10 4.33; H11 2.38 -1.57 2.70; C12 0.23 -1.42 3.02; H13 0.08 -2.22 2.26; H14 -0.47 -1.67 3.83; Hf(s) -0.26 0.23 -0.04; Hf(s) 2.77 1.25 0.00"}}, "run_times": ["a search for a fragment's poses with the learned potential PET-MAD (94 atoms): 487 s on 16 vCPUs (AMD EPYC).", "a search for a step's saddles with the learned potential PET-MAD (94 atoms): 898 s on 16 vCPUs (Intel Xeon).", "rev-vdW-DF2 search for a saddle and its ends in our DFT code, with the learned potential PET-MAD choosing the steps (94 atoms): 1,070 s on 16 vCPUs (AMD EPYC).", "rev-vdW-DF2 relaxation of a slab in our DFT code (80 atoms): 41 s on 16 vCPUs (AMD EPYC).", "rev-vdW-DF2 single point on a slab in our DFT code, with a search for lower electronic states, 3 runs (80 to 94 atoms): 50 to 1,194 s each on 16 vCPUs (AMD EPYC, Intel Xeon).", "r²SCAN+rVV10 single point on a slab in our DFT code, with a search for lower electronic states, 2 runs (80 to 94 atoms): 185 to 337 s each on 16 vCPUs (AMD EPYC).", "optB88-vdW single point on a slab in our DFT code, with a search for lower electronic states, 2 runs (80 to 94 atoms): 68 to 160 s each on 16 vCPUs (AMD EPYC, Intel Xeon).", "RPBE single point on a slab in our DFT code, with a search for lower electronic states, 2 runs (80 to 94 atoms): 60 to 225 s each on 16 vCPUs (AMD EPYC, Intel Xeon).", "searches for saddles and their ends with a learned potential, and not DFT (94 atoms): 23 s on one shared H100.", "rev-vdW-DF2 force constants of an adsorbate by finite differences in our DFT code, 3 runs (94 atoms): 463 to 1,022 s each on 16 vCPUs (AMD EPYC, Intel Xeon)."]}